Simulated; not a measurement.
{"formula": "Ce2SnH2", "space_group": "I4/mmm", "property": "Mössbauer parameters", "of": {"nucleus": "119Sn"}, "method": {"name": "r²SCAN", "program": "dft", "known_error": "In our tests its isomer shifts missed 27 measured ones by 0.12 mm/s on average, and its splittings were typically a quarter off, and too large for tin(II)."}, "notes": ["The parameters are for atoms at rest. Velocities are for the γ ray of 23.87 keV. The splitting has the sign of eQVzz, for the excited level's tabulated quadrupole moment Q of −132 mb (Stone, IAEA, INDC(NDS)-0833, 2021).", "The hyperfine field rests on the calculated magnetic order, leaves out its orbital and dipolar parts, and isn't given as a value. At Sb in Pd₂MnSb it was 15% too large (Phys. Rev. C 13, OSTI 7362589).", "The isomer shift is against CaSnO₃ or SnO₂, from the density at the nucleus by a straight line that is fitted to the measured shifts of 27 sites. How well it ranks similar crystals hasn't been tested.", "Spin–orbit coupling is left out, which can move the gradients at and beside Ce and Sn. In our tests it moved some heavy elements' by next to nothing, and Bi's in Bi₂Se₃ by over half.", "The gradients are those of the magnetic state, whose order, uneven filling of the orbitals or slight distortion can give a site a gradient or an asymmetry that the structure's symmetry forbids.", "The remaining notes are on the crystal's structure and ground state.", "r²SCAN leaves the 4f electron of trivalent Ce at the Fermi level, which can make an insulator a metal. A partly filled 4f shell has several states in r²SCAN, and a calculation can end in one that is up to 0.1 eV per atom above the lowest.", "r²SCAN can give a metal moments that are too large, or that the real one lacks, and can choose the wrong order."], "structure": {"cell": {"a": 4.181, "c": 11.165}, "sites": [["Ce", "4e", 0, 0, 0.3492], ["Sn", "2a", 0, 0, 0], ["H", "4d", 0, 0.5, 0.25]], "relaxed_in": "r²SCAN", "starting_structure": "a calculated one from the Open Quantum Materials Database"}, "values": {"sites": {"Sn": {"isomer_shift_mm_per_s": 1.88, "quadrupole_splitting_mm_per_s": -0.56, "Vzz_1e21_V_per_m2": 6.74, "asymmetry": 0, "Vzz_axis": "along c", "contact_hyperfine_field_T": null}}}, "ground_state": {"method": "r²SCAN", "program": "dft", "energy_above_hull_meV_per_atom": 0, "magnetic_order": "antiferromagnetic"}, "notes_on_the_results": {"notes": ["At Sn the calculation gives a contact hyperfine field of zero.", "By Löwdin's projections, Sn's valence shell holds 1.38 s and 2.99 p electrons, of which the p orbital along the axis of Vzz holds 0.97 electrons, and the two across it 1.01 each on average. These counts move charge from anions to cations, so they compare only between sites with like neighbours, and to about 0.03 electron. In our tests an imbalance of under 0.2 electron followed the gradient poorly. In a few test crystals an s electron was worth about +3.6 mm/s of shift, and a p electron −0.4."]}, "run_times": {"this_property": ["r²SCAN single point with electric field gradients, 2 runs (10 atoms, spin-polarised): 36 s (1,960 k-points) and 39 s (968 k-points) on 16 vCPUs (Intel Xeon).", "r²SCAN single point (10 atoms, 486 k-points, spin-polarised): 14 s on 16 vCPUs (Intel Xeon).", "Together these used 24 vCPU-minutes."]}}